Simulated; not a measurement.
{"formula": "Nb3Fe8Pt", "space_group": "P3m1", "property": "magnetic moments under pressure", "method": {"name": "r²SCAN, from cells of slightly less and more volume with the shape and atoms relaxed, at 0 K", "program": "dft", "known_error": "In our tests of r²SCAN on three strongly magnetic metals, the net moment's fall with pressure was within 12% of the measured one in two of them, but three times too small in YFe₂, and in 29 crystals whose d ln m/d ln V was 1 or more, another meta-GGA found no magnetic order in half, and typically differed by a factor of two in the rest."}, "notes": ["The values leave out spin–orbit coupling.", "The remaining notes are on the crystal's structure and ground state.", "r²SCAN puts the magnetic metals Cr, Fe and Co too low in energy beside many of their compounds, so one that has been made can seem unstable, most of all where that element is among its competing phases.", "r²SCAN can give a metal moments that are too large, or that the real one lacks, and can choose the wrong order."], "caution": "The crystal's structure or ground state is in some doubt; see the notes after the results.", "structure": {"cell": {"a": 4.85, "c": 7.896}, "sites": [["Nb", "1a", 0, 0, 0], ["Nb", "1a", 0, 0, 0.3876], ["Nb", "1b", "1/3", "2/3", 0.5233], ["Fe", "1c", "2/3", "1/3", 0.4475], ["Fe", "1c", "2/3", "1/3", 0.9494], ["Fe", "3d", 0.4976, 0.5024, 0.1993], ["Fe", "3d", 0.8351, 0.1649, 0.6989], ["Pt", "1b", "1/3", "2/3", 0.8935]], "relaxed_in": "r²SCAN", "starting_structure": "a calculated one from the Alexandria database"}, "values": {"log_moment_slope_with_log_volume": 1.13, "hydrostatic_bulk_modulus_GPa": 170}, "ground_state": {"method": "r²SCAN", "program": "dft", "energy_above_hull_meV_per_atom": 68, "magnetic_order": "ferrimagnetic"}, "notes_on_the_results": {"notes": ["With 2% less and more volume (steps of 0.02 in ln V), and the shape and atoms relaxed, in the same magnetic order, the pressure changes by +3.55 and −3.24 GPa, which is a bulk modulus of 170 GPa. Each 1% of volume changes a by 0.31% and c by 0.38%.", "The integral of the spin density's size, which is 2.00 μB per atom, changes by −2.36% when squeezed and by +2.16% when stretched, so d ln m/d ln V is 1.13. The net moment changes by −0.509 and +0.521 μB per formula unit.", "The remaining notes are on the crystal's structure and ground state.", "Another structure of this formula, one from OQMD in space group R3m, lies 17 meV per atom below the crystal."]}, "run_times": {"this_property": ["r²SCAN relaxation in a fixed cell, 5 runs (12 atoms, 700 k-points, spin-polarised): from 59 s (2 steps) to 99 s (3 steps) on 16 vCPUs (Intel Xeon), summing to 6.8 min."]}}